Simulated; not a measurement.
{"formula": "AgMgNiCl6", "space_group": "C2/c", "property": "magnetic ground state among collinear orders", "method": {"name": "r²SCAN+U (U = 2.4 eV on Ni)", "program": "dft", "known_error": "On oxides and halides with a U in our tests, it told rightly whether a magnet has a net moment or is an antiferromagnet in 158 of 184, missed measured ordered moments by 0.3 μB on average, and gave an order to 10 of 11 that really have none. Its competing phases and elements may have used any of our builds. Put on one zero, their energies agreed within 0.13 meV per atom in nine of ten, but about one magnetic run in fifty ended in another state."}, "notes": ["The moments are spins alone, and a site's is that within a sphere whose radius is about 0.4 of its atom's shortest bond.", "A label such as Cl3 counts that element's sites, in the structure's order.", "The polarisation is averaged over about 0.1 eV."], "caution": "Some of these results are doubtful; see the notes after them.", "values": {"magnetic_order": "ferrimagnetic", "kind_of_order_is_decided_in_this_method": true, "net_moment_μB_per_formula_unit": 1.0, "magnetisation_T": 0.06, "site_moments_μB": {"Ag": -0.34, "Ni": 1.61, "Cl3": -0.07, "Cl1": -0.07}, "spin_polarisation_at_fermi_level_percent": 96, "whole_band_gap_of_the_insulating_spin_eV": 2.9, "list_of_orders_from_another_structure_or_filling": [{"order": "parallel spins on Ni with Ag opposed", "energy_meV_per_magnetic_atom": 0}, {"order": "spins opposed in 2/3 of the Ni–Ni pairs at 6.21 Å and 2/3 at 6.76 Å", "energy_meV_per_magnetic_atom": 55}, {"order": "spins opposed in 2/3 of the Ni–Ni pairs at 6.21 Å and 1/3 at 6.76 Å", "energy_meV_per_magnetic_atom": 87}, {"order": "spins opposed in none of the Ni–Ni pairs at 6.21 Å and all at 6.76 Å", "energy_meV_per_magnetic_atom": 102}]}, "structure": {"cell": {"a": 6.14, "b": 10.954, "c": 11.529, "beta": 92.05}, "sites": [["Ag", "4a", 0, 0, 0], ["Mg", "4e", 0, 0.3145, 0.25], ["Ni", "4e", 0, 0.6509, 0.25], ["Cl", "8f", 0.1577, 0.4912, 0.3692], ["Cl", "8f", 0.1774, 0.198, 0.8638], ["Cl", "8f", 0.1883, 0.1539, 0.3739]], "relaxed_in": "r²SCAN+U (U = 2.4 eV on Ni)", "starting_structure": "a calculated one from the Alexandria database"}, "ground_state": {"method": "r²SCAN+U", "program": "dft", "energy_above_hull_meV_per_atom": 59}, "notes_on_the_results": {"notes": ["By their coarse meshes of k-points, the list's energies can be several meV off.", "The runs in the list of orders had another structure, spin state or filling of the orbitals than the ground state, so their energies don't measure the coupling of its spins.", "The crystal's relaxation began in space group P-31c with 18 atoms in the primitive cell, and didn't keep that symmetry.", "This is the lowest state found from 13 collinear starts. The list's distances and energies, per Ni, are from rougher runs with fewer k-points, on the structure to which parallel spins first relaxed. With the two compared states relaxed and with the full k-points, the best other state whose large spins aren't parallel lies 5.8 meV per Ni higher. The list leaves out the state without moments, which lies at +1289.", "Parallel spins gain 23 meV per Ni on leaving the crystal's symmetry, under which the electrons share a degenerate level's orbitals equally. That comes from filling some of those orbitals rather than others, together with the distortion, and mostly from the filling if the atoms hardly move.", "The electrons with a U may settle in several states, and this is the lowest that a search found in this cell.", "It is a half-metal, with its gap in the minority spin.", "The crystal comes out as a metal with its U, which suits insulators: a U favours moments, and an order of charges or orbitals that would open a gap can be missed."]}}